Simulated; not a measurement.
{"property": "hyperfine couplings of a paramagnetic defect, as ESR and ENDOR would see them", "host": "wurtzite ZnO", "formula": "ZnO", "defect": "Mg on a site of Zn next to a vacancy of Zn", "symbol": "Mg_Zn–v_Zn", "charge": -1, "spin_S": "1/2", "method": "Every coupling is calculated by DFT, and not measured, in the plane-wave PAW program VASP 6.6.1 (a patched build), with the tensors as in Szász, Hornos, Marsman and Gali (Phys. Rev. B 88, 075202). Each is under its method's name: the screened hybrid HSE06; DD-PBE0, an unscreened hybrid with a share of 1/ε∞ = 0.229 of exact exchange (with ε∞ from r²SCAN in our DFT code); the meta-GGA r²SCAN; or the GGA PBEsol. With less exact exchange a trapped carrier tends to spread further. The cell has 140 sites, on r²SCAN's lattice from our DFT code, with the Γ point alone, a cutoff of 405 eV and the PAW files Mg_pv, O and Zn_GW. The starting structure and the spin came from an earlier search over sites, shapes and spins, in r²SCAN and HSE06 in our DFT code. HSE06 relaxed it at that spin, aiming at forces under 0.05 eV/Å. Each method was then made self-consistent at that one structure and spin, from HSE06's orbitals. To show the one k-point's error, which is probably smaller in the hybrids, PBEsol was also run on a 2×2×2 Monkhorst–Pack mesh. The contact term includes VASP's perturbative term for the core's polarisation at O, which VASP finds with a GGA's potential in every method. It leaves out the frozen core's polarisation at Mg and Zn. The calculation is scalar-relativistic, with no spin–orbit coupling, and so has no g shift and no orbital term. It has no vibrations either. Nuclear spins, moments and abundances are from EasySpin's table, after Stone (IAEA INDC(NDS)-0658 and 0650). For Zn the quadrupole moment is from Stone's later table (INDC(NDS)-0833).", "lab_check": "For nuclei other than transition-metal guests' own, the method passed its check against 73 measured couplings of 45 centres: HSE06's median error in a coupling's size was 7%, with 65 within 30%. DD-PBE0's was 7%, r²SCAN's 10% and PBEsol's 19%. HSE06's median error in 16 measured quadrupole couplings' sizes was 8%, and 58 of 71 centres had the point group of their source's model. Signs weren't checked, and many of the measured values were read from abstracts or from others' tables. Another 8 measured centres have no finished calculation.", "known_error": "In tests in HSE06 on a few centres, the largest coupling of the atom with the most spin changed by up to 7% in a cell twice as large (5 centres, in SiC, AlN, Si₃N₄ and HfO₂), by up to 3% with a higher cutoff and finer grids (9 centres), and by under 1% when relaxed further (10). In the first two of those tests, weaker couplings changed by up to 11% and 6%. All of those were at the Γ point. For five more centres in smaller cells of InGaZnO₄, In₂O₃ and ZnO, three of them at a mean-value point, the higher cutoff and finer grids changed none by over 4%. In narrower gaps the spin reaches further, and the errors are larger: for Se⁺ in Si, in PBEsol, 512 sites on a mesh changed the nearest Si's coupling by about 20%, and a weaker one by over a factor of two. Each PAW file was tested on a few small radicals or free ions, against all-electron X2C in PySCF in the same functional, with the coupling's operator by our own code. Each isotope below has VASP's error in a for the worst test with s-like spin, and for the worst with pure p or d spin, whose a comes from polarisation alone, where there was such a test. Those errors are percentages of the all-electron HSE06 value, and a positive one lies on the side away from zero. With p or d spin, much of r²SCAN's and PBEsol's difference from HSE06 in a is this error in the core's treatment, so b and the atoms' spins compare the functionals more fairly. The field gradients weren't tested in that way. Quadrupole couplings of B, Zn, Ga, Ge and In may be somewhat off. Searching 61 defects again, with three times the random moves, found a lower state at 7 of their 183 stable charges (4%).", "definitions": "Couplings are for H = S·A·I, with the state's whole spin S, and include the sign of the isotope's magnetic moment. The isotropic part a is the contact term. The axial part b is half of the dipolar principal value of largest size, so an axial tensor has a + 2b along its axis and a − b across it. At g = 2, 28.0 MHz splits a line by 1 mT. Vzz is the electric field gradient's principal value of largest size, and η is |Vxx − Vyy|/|Vzz|. In the methods other than HSE06, b and Vzz are from the principal values whose axes lie nearest to HSE06's. An atom's spin is the net spin, in electrons, of all the space that is nearer to it than to any other atom, so a vacancy's is shared among its neighbours. The parts by angular momentum are those within its PAW sphere, which misses much of a diffuse orbital and can take in some of a neighbour's. Places are in Å from the defect's middle. They and the axes are in the Cartesian frame of the primitive cell below. A small v is a vacancy.", "structure_in_HSE06": {"in_words": "One Mg lies on a 4-fold site of Zn, with 4 O at 1.88 to 1.98 Å. A 4-fold site of Zn is empty, 3.24 Å from the Mg.", "atoms_as_element_x_y_z_spin": ["Mg 0.00 -0.94 1.32 0.00", "O 0.00 0.90 0.95 0.01", "O -1.61 -1.87 0.68 0.00", "O 1.61 -1.87 0.68 0.00", "O 0.00 -0.98 3.29 0.00", "O 1.74 1.93 -1.99 0.01", "O -1.75 1.94 -1.99 0.01", "O 0.00 -1.19 -2.03 0.85"]}, "spin_on_all_atoms_by_element": {"HSE06": {"Mg": 0.0, "O": 0.98, "Zn": 0.02}, "DD-PBE0": {"Mg": 0.0, "O": 0.98, "Zn": 0.02}, "r²SCAN": {"Mg": 0.0, "O": 0.91, "Zn": 0.09}, "PBEsol": {"Mg": 0.0, "O": 0.87, "Zn": 0.13}, "PBEsol on the mesh": {"Mg": 0.0, "O": 0.88, "Zn": 0.12}}, "isotopes": {"²⁵Mg": {"I": "5/2", "γ/2π_MHz/T": -2.608, "Q_barn": 0.199, "natural_abundance_percent": 10.0, "tests_on_radicals": {"with s-like spin": {"all_electron_a_in_HSE06_MHz": -177, "VASP's_error_percent": {"HSE06": 0, "r²SCAN": -6, "PBEsol": 0}}, "VASP's_error_in_b_in_HSE06_percent": 1}}, "¹⁷O": {"I": "5/2", "γ/2π_MHz/T": -5.774, "Q_barn": -0.0256, "natural_abundance_percent": 0.038, "tests_on_radicals": {"with s-like spin": {"all_electron_a_in_HSE06_MHz": -275, "VASP's_error_percent": {"HSE06": 3, "r²SCAN": 15, "PBEsol": 6}}, "with pure p spin": {"all_electron_a_in_HSE06_MHz": -58.8, "VASP's_error_percent": {"HSE06": 5, "r²SCAN": 69, "PBEsol": 19}}, "VASP's_error_in_b_in_HSE06_percent": 2}}, "⁶⁷Zn": {"I": "5/2", "γ/2π_MHz/T": 2.669, "Q_barn": 0.122, "natural_abundance_percent": 4.1, "tests_on_radicals": {"with s-like spin": {"all_electron_a_in_HSE06_MHz": 577, "VASP's_error_percent": {"HSE06": -2, "r²SCAN": -1, "PBEsol": 0}}, "VASP's_error_in_b_in_HSE06_percent": 3}}}, "about_the_shells": "No symmetry was imposed on the runs. The approximate point group has those of the crystal's operations that keep the nearby atoms within 0.07 Å (0.2 Å in a flexible network, if its bonds match), and the main spins and their couplings within 15%, in HSE06 or on a mesh if one was run. Spins and tensors are averaged over it, since the supercell and its k-point often have less symmetry than the defect. Where they split like nuclei by more than that, the group found is too low. A shell is the nuclei of one element that lie about as far from the defect's middle and whose principal values match within about 5% of the largest, by symmetry or by chance. Its values are their mean, and its place, neighbours and axis are those of one of them. Only the defect's own atoms, those with the most spin and the most strongly coupled are given, and none that lies nearly as close to the defect's image in the next cell. The values are for one frozen structure, whose spin can be gathered on fewer atoms than ESR finds. A real centre that hops or tunnels between like distortions shows their average, and one on another of the host's sites may differ.", "approximate_point_group": "Cs", "shells": [{"nucleus": "²⁵Mg", "count": 1, "role": "the defect's own", "place_Å": "0.00 -0.94 1.32", "from_the_nearest_atom_with_the_most_spin_Å": 3.36, "neighbours": "4 O at 1.88 to 1.98 Å", "spin_on_each_atom": {"HSE06": -0.001, "DD-PBE0": -0.001, "r²SCAN": 0.0, "PBEsol": 0.0, "PBEsol on the mesh": 0.0}, "isotropic_a_MHz": {"HSE06": 0.08, "DD-PBE0": 0.09, "r²SCAN": 0.21, "PBEsol": 0.19, "PBEsol on the mesh": 0.23}, "axial_b_MHz": {"HSE06": -0.1, "DD-PBE0": -0.09, "r²SCAN": -0.05, "PBEsol": -0.03, "PBEsol on the mesh": -0.04}, "principal_values_in_HSE06_MHz": [0.19, 0.16, -0.11], "axis_of_b_in_HSE06": "0.00 0.06 1.00", "quadrupole_coupling_eQVzz/h_MHz": {"HSE06": -6.99, "DD-PBE0": -6.9, "r²SCAN": -6.71, "PBEsol": -6.25, "PBEsol on the mesh": -6.22}, "η_in_HSE06": 0.18}, {"nucleus": "¹⁷O", "count": 1, "role": "the one with the most spin in HSE06", "place_Å": "0.00 -1.19 -2.03", "neighbours": "3 Zn at 2.00 to 2.01 Å", "spin_on_each_atom": {"HSE06": 0.853, "DD-PBE0": 0.836, "r²SCAN": 0.523, "PBEsol": 0.382, "PBEsol on the mesh": 0.385}, "spin_in_its_sphere_in_HSE06": {"s": 0.013, "p": 0.679}, "isotropic_a_MHz": {"HSE06": -55.7, "DD-PBE0": -53.0, "r²SCAN": -64.8, "PBEsol": -16.2, "PBEsol on the mesh": -16.3}, "core's_part_of_a_in_HSE06_MHz": 108, "axial_b_MHz": {"HSE06": -125, "DD-PBE0": -123, "r²SCAN": -77.6, "PBEsol": -54.4, "PBEsol on the mesh": -54.1}, "principal_values_in_HSE06_MHz": [-306, 69.5, 69.4], "axis_of_b_in_HSE06": "0.00 0.95 0.32", "quadrupole_coupling_eQVzz/h_MHz": {"HSE06": -13.1, "DD-PBE0": -12.7, "r²SCAN": -5.85, "PBEsol": -2.48, "PBEsol on the mesh": -2.38}, "η_in_HSE06": 0.01}, {"nucleus": "⁶⁷Zn", "count": 2, "place_Å": "1.71 -1.88 -1.26", "from_the_nearest_atom_with_the_most_spin_Å": 2.0, "neighbours": "4 O at 1.93 to 2.00 Å", "spin_on_each_atom": {"HSE06": 0.004, "DD-PBE0": 0.005, "r²SCAN": 0.009, "PBEsol": 0.011, "PBEsol on the mesh": 0.011}, "spin_in_its_sphere_in_HSE06": {"s": -0.005, "p": -0.006, "d": 0.015}, "isotropic_a_MHz": {"HSE06": -18.1, "DD-PBE0": -18.2, "r²SCAN": -17.7, "PBEsol": -12.6, "PBEsol on the mesh": -12.1}, "axial_b_MHz": {"HSE06": -1.67, "DD-PBE0": -1.74, "r²SCAN": -1.89, "PBEsol": -1.71, "PBEsol on the mesh": -1.59}, "principal_values_in_HSE06_MHz": [-21.5, -17.0, -16.0], "axis_of_b_in_HSE06": "-0.46 -0.28 0.84", "quadrupole_coupling_eQVzz/h_MHz": {"HSE06": 14.4, "DD-PBE0": 14.4, "r²SCAN": 11.3, "PBEsol": 10.1, "PBEsol on the mesh": 9.91}, "η_in_HSE06": 0.46}, {"nucleus": "⁶⁷Zn", "count": 1, "place_Å": "0.00 -0.88 -4.02", "from_the_nearest_atom_with_the_most_spin_Å": 2.01, "neighbours": "4 O at 1.92 to 2.01 Å", "spin_on_each_atom": {"HSE06": 0.007, "DD-PBE0": 0.008, "r²SCAN": 0.014, "PBEsol": 0.016, "PBEsol on the mesh": 0.015}, "spin_in_its_sphere_in_HSE06": {"s": -0.004, "p": -0.007, "d": 0.019}, "isotropic_a_MHz": {"HSE06": -17.5, "DD-PBE0": -17.5, "r²SCAN": -17.4, "PBEsol": -12.3, "PBEsol on the mesh": -12.1}, "axial_b_MHz": {"HSE06": 2.17, "DD-PBE0": 2.27, "r²SCAN": 2.71, "PBEsol": 2.46, "PBEsol on the mesh": 2.21}, "principal_values_in_HSE06_MHz": [-20.2, -19.1, -13.1], "axis_of_b_in_HSE06": "0.00 0.73 -0.68", "quadrupole_coupling_eQVzz/h_MHz": {"HSE06": 13.7, "DD-PBE0": 13.4, "r²SCAN": 8.57, "PBEsol": 6.96, "PBEsol on the mesh": 7.16}, "η_in_HSE06": 0.24}, {"nucleus": "¹⁷O", "count": 2, "place_Å": "1.61 -3.72 -1.94", "from_the_nearest_atom_with_the_most_spin_Å": 3.01, "neighbours": "4 Zn at 1.96 to 1.99 Å", "spin_on_each_atom": {"HSE06": 0.03, "DD-PBE0": 0.032, "r²SCAN": 0.038, "PBEsol": 0.035, "PBEsol on the mesh": 0.032}, "spin_in_its_sphere_in_HSE06": {"s": 0.001, "p": 0.029}, "isotropic_a_MHz": {"HSE06": -4.23, "DD-PBE0": -3.92, "r²SCAN": -4.25, "PBEsol": -1.02, "PBEsol on the mesh": -1.34}, "core's_part_of_a_in_HSE06_MHz": 4.74, "axial_b_MHz": {"HSE06": -5.69, "DD-PBE0": -5.95, "r²SCAN": -6.8, "PBEsol": -5.96, "PBEsol on the mesh": -5.26}, "principal_values_in_HSE06_MHz": [-15.6, 1.49, 1.42], "axis_of_b_in_HSE06": "-0.38 0.92 0.05", "quadrupole_coupling_eQVzz/h_MHz": {"HSE06": -0.53, "DD-PBE0": -0.56, "r²SCAN": -0.54, "PBEsol": -0.47, "PBEsol on the mesh": -0.39}, "η_in_HSE06": 0.31}, {"nucleus": "⁶⁷Zn", "count": 1, "place_Å": "0.00 -4.66 -1.31", "from_the_nearest_atom_with_the_most_spin_Å": 3.55, "neighbours": "4 O at 1.96 to 1.98 Å", "spin_on_each_atom": {"HSE06": -0.001, "DD-PBE0": -0.001, "r²SCAN": 0.001, "PBEsol": 0.002, "PBEsol on the mesh": 0.002}, "spin_in_its_sphere_in_HSE06": {"p": -0.001, "d": 0.001}, "isotropic_a_MHz": {"HSE06": -1.75, "DD-PBE0": -1.85, "r²SCAN": -3.33, "PBEsol": -2.93, "PBEsol on the mesh": -2.32}, "axial_b_MHz": {"HSE06": -0.1, "DD-PBE0": -0.11, "r²SCAN": -0.36, "PBEsol": -0.43, "PBEsol on the mesh": -0.34}, "principal_values_in_HSE06_MHz": [-1.95, -1.75, -1.55], "quadrupole_coupling_eQVzz/h_MHz": {"HSE06": -1.64, "DD-PBE0": -1.62, "r²SCAN": -0.9, "PBEsol": -0.61, "PBEsol on the mesh": -0.83}, "η_in_HSE06": 0.35}, {"nucleus": "⁶⁷Zn", "count": 2, "place_Å": "-3.24 -4.67 -1.32", "from_the_nearest_atom_with_the_most_spin_Å": 4.81, "neighbours": "4 O at 1.96 to 1.99 Å", "spin_on_each_atom": {"HSE06": 0.001, "DD-PBE0": 0.001, "r²SCAN": 0.003, "PBEsol": 0.003, "PBEsol on the mesh": 0.003}, "spin_in_its_sphere_in_HSE06": {"p": 0.001, "d": 0.001}, "isotropic_a_MHz": {"HSE06": -1.45, "DD-PBE0": -1.55, "r²SCAN": -3.24, "PBEsol": -2.58, "PBEsol on the mesh": -1.94}, "axial_b_MHz": {"HSE06": 0.3, "DD-PBE0": 0.32, "r²SCAN": 0.41, "PBEsol": 0.38, "PBEsol on the mesh": 0.4}, "principal_values_in_HSE06_MHz": [-1.85, -1.65, -0.85], "axis_of_b_in_HSE06": "0.84 0.42 -0.34", "quadrupole_coupling_eQVzz/h_MHz": {"HSE06": -2.82, "DD-PBE0": -2.81, "r²SCAN": -2.32, "PBEsol": -2.04, "PBEsol on the mesh": -2.09}, "η_in_HSE06": 1.0}, {"nucleus": "⁶⁷Zn", "count": 2, "place_Å": "-1.62 -3.72 -3.93", "from_the_nearest_atom_with_the_most_spin_Å": 3.56, "neighbours": "4 O at 1.96 to 1.99 Å", "spin_on_each_atom": {"HSE06": -0.001, "DD-PBE0": -0.001, "r²SCAN": 0.0, "PBEsol": 0.001, "PBEsol on the mesh": 0.001}, "isotropic_a_MHz": {"HSE06": -0.97, "DD-PBE0": -1.03, "r²SCAN": -1.96, "PBEsol": -1.88, "PBEsol on the mesh": -1.6}, "axial_b_MHz": {"HSE06": 0.08, "DD-PBE0": 0.08, "r²SCAN": 0.0, "PBEsol": -0.02, "PBEsol on the mesh": 0.03}, "principal_values_in_HSE06_MHz": [-1.08, -1.02, -0.81], "axis_of_b_in_HSE06": "0.38 0.77 0.51", "quadrupole_coupling_eQVzz/h_MHz": {"HSE06": 2.87, "DD-PBE0": 2.87, "r²SCAN": 2.53, "PBEsol": 2.28, "PBEsol on the mesh": 2.24}, "η_in_HSE06": 0.58}], "agreement_between_methods": {"about": "Each is against HSE06. The overlap is 1 − Σ|s − s′|/Σ(|s| + |s′|) over all atoms, and is 1 where their spins are the same. The counts and the mean are over the shells above that have a principal value of 5 MHz or more in HSE06, and the mean is of the changes' sizes, in the principal value whose axis lies nearest to that of HSE06's largest. DD-PBE0 has nearly HSE06's share of exact exchange in this host, so their agreement is little test.", "DD-PBE0": {"overlap_of_the_atoms'_spins": 0.98, "shells_with_the_same_sign_of_a": "4 of 4", "same_strongest_shell": true, "mean_change_in_the_largest_principal_value_percent": 1}, "r²SCAN": {"overlap_of_the_atoms'_spins": 0.67, "shells_with_the_same_sign_of_a": "4 of 4", "same_strongest_shell": true, "mean_change_in_the_largest_principal_value_percent": 11}, "PBEsol": {"overlap_of_the_atoms'_spins": 0.53, "shells_with_the_same_sign_of_a": "4 of 4", "same_strongest_shell": true, "mean_change_in_the_largest_principal_value_percent": 33}}, "host_crystal": {"space_group": "P6_3mc", "primitive_cell_Å": ["3.2354 0.0000 0.0000", "-1.6177 2.8020 0.0000", "0.0000 0.0000 5.2115"], "supercell_matrix": [[2, 4, -1], [1, -3, -1], [-4, -3, -1]], "nearest_image_Å": 12.4}, "run_times": ["a rough start in PBEsol or PBEsol+U, an HSE06 relaxation, and the couplings in HSE06 and then in the three other methods, and in PBEsol on a mesh, in VASP (139 atoms): 6,916 s on 32 vCPUs (Intel Xeon)."]}